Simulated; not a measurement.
{"formula": "CuCd2(AsO4)2", "space_group": "P-1", "property": "electric field gradients and quadrupole couplings", "method": {"name": "r²SCAN+U (U = 3 eV on Cu)", "program": "dft", "known_error": "In our tests on 74 crystals, none a known magnet or with a U, 83 quadrupole couplings lay typically 10% from the measured ones, but small ones can be far off, and in four salts with nearly degenerate d orbitals Fe's Mössbauer splittings were mostly 1.6 to 3 times too large."}, "notes": ["The gradients are for atoms at rest. Vzz is the tensor's principal value of largest size. A coupling is the size of eQVzz/h, for the isotope's tabulated quadrupole moment Q (Stone, IAEA, INDC(NDS)-0833, 2021). A site's number counts its element's sites in the structure's order.", "The gradients are those of the magnetic state, whose order, uneven filling of the orbitals or slight distortion can give a site a gradient or an asymmetry that the structure's symmetry forbids. Where it makes a site's atoms differ, the largest is given. An NQR line leaves out the hyperfine field of that order, which would split it.", "The remaining notes are on the crystal's structure and ground state.", "In our tests on ten oxides and oxychlorides of divalent Cu, the gap in r²SCAN with a U missed measured ones by 0.4 eV on average, and was from 1.0 too narrow to 0.4 too wide.", "r²SCAN+U can choose the wrong magnetic order, or give one to a crystal that really has none."], "caution": "Some of these results are doubtful; see the notes after them.", "structure": {"cell": {"a": 4.938, "b": 5.743, "c": 6.988, "alpha": 72.07, "beta": 85.4, "gamma": 70.03}, "sites": [["Cu", "1a", 0, 0, 0], ["Cd", "2i", 0.2826, 0.2693, 0.3133], ["As", "2i", 0.378, 0.3202, 0.7857], ["O", "2i", 0.1976, 0.6311, 0.6655], ["O", "2i", 0.2292, 0.2089, 0.0092], ["O", "2i", 0.2876, 0.6837, 0.1636], ["O", "2i", 0.3804, 0.1257, 0.6463]], "relaxed_in": "r²SCAN+U (U = 3 eV on Cu)", "starting_structure": "a calculated one from the Open Quantum Materials Database"}, "values": {"sites": {"Cu": {"Vzz_1e21_V_per_m2": -10.5, "asymmetry": 0.04, "Vzz_axis": "at 87° to its shortest bond (to O)", "isotope": "63Cu", "quadrupole_coupling_size_MHz": 55.7, "highest_NQR_line_MHz": 27.8}, "Cd": {"Vzz_1e21_V_per_m2": 7.3, "asymmetry": 0.61}, "As": {"Vzz_1e21_V_per_m2": -3.87, "asymmetry": 0.67, "isotope": "75As", "quadrupole_coupling_size_MHz": 29.1, "highest_NQR_line_MHz": 15.6}, "O1": {"Vzz_1e21_V_per_m2": 12.2, "asymmetry": 0.52, "isotope": "17O", "quadrupole_coupling_size_MHz": 7.57, "highest_NQR_line_MHz": 2.17}, "O2": {"Vzz_1e21_V_per_m2": 12.1, "asymmetry": 0.87, "isotope": "17O", "quadrupole_coupling_size_MHz": 7.46, "highest_NQR_line_MHz": 2.02}, "O3": {"Vzz_1e21_V_per_m2": 11.3, "asymmetry": 0.83, "isotope": "17O", "quadrupole_coupling_size_MHz": 6.97, "highest_NQR_line_MHz": 1.9}, "O4": {"Vzz_1e21_V_per_m2": 12.5, "asymmetry": 0.39, "isotope": "17O", "quadrupole_coupling_size_MHz": 7.73, "highest_NQR_line_MHz": 2.25}}}, "ground_state": {"method": "r²SCAN+U", "program": "dft", "energy_above_hull_meV_per_atom": 0, "magnetic_order": "antiferromagnetic"}, "notes_on_the_results": {"notes": ["By Löwdin's projections, Cu's d orbitals hold 9.25 electrons, and dxy + dx²−y² − (dxz + dyz)/2 − dz² is −0.66, with z along the axis of Vzz. These counts move charge from anions to cations, so they compare only between sites with like neighbours, and to about 0.03 electron. A positive imbalance makes Vzz more positive, but uneven p orbitals, which aren't counted, often outweigh it.", "Where the asymmetry is near 1, Vzz's sign and axis say little.", "The remaining notes are on the crystal's structure and ground state.", "The electrons with a U may settle in several states, and this is the lowest that a search found in this cell."]}, "run_times": {"this_property": ["r²SCAN+U single point with electric field gradients (26 atoms, 120 k-points, spin-polarised): 44 s on 16 vCPUs (Intel Xeon).", "r²SCAN+U single point (26 atoms, 120 k-points, spin-polarised): 58 s on 16 vCPUs (Intel Xeon).", "Together these used 27 vCPU-minutes."]}}